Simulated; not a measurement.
{"formula": "YGe", "space_group": "Pnma", "property": "orbital make-up of the electronic states", "method": {"name": "r²SCAN, with Löwdin's projections of the states", "program": "our DFT code", "known_error": "In our tests on 61 crystals, our DFT code and VASP agreed within 0.05 eV on a centre and 1 point on a share nine times in ten, but another choice of orbitals often changes a share by 10 to 60% of itself, and typically moves a centre by 0.1 eV, or by 0.3 for an early metal's d and 0.7 for a metal's p."}, "notes": ["Our DFT code projects the states on free atoms' orbitals, made orthogonal by Löwdin's method, and our own script averages over energy, so counts and shares are approximate.", "A shell's centre is the mean energy of the middle 80% of its filled states, over all its element's atoms, and its marks are the means around their 10% and 90% points. Its count includes its share of the bonds, so a formally empty shell has one too.", "Energies are from the Fermi level, and states are counted down to −17 eV. A shell may have gaps between its marks, so its centre is a mean and needn't be a level. Weight in a distant band can pull a mark far out, and the centre too.", "Densities of states are of both spins, and are converged to about 5%, except beside narrow peaks and in dips. Those at the Fermi level are averaged over about 0.1 eV, so beside a steep edge they take in its tail.", "The rest of the states lies in shells that aren't named, such as most elements' outer s, or in no orbital, as between the atoms. Most metals' empty p shells aren't projected on, so their neighbours' counts and shares take in part of that weight.", "The d shell of Y is wide enough to take in part of the neighbours' states, so its weight in the filled states and at the Fermi level can be too high."], "structure": {"cell": {"a": 7.973, "b": 3.941, "c": 5.78}, "sites": [["Y", "4c", 0.1804, 0.25, 0.1188], ["Ge", "4c", 0.0416, 0.25, 0.6426]], "relaxed_in": "r²SCAN", "starting_structure": "a calculated one from the Alexandria database"}, "values": {"filled_shells": {"Y 4d": {"electrons_per_atom": 2.1, "centre_eV": -2.12, "lower_mark_eV": -7.2, "upper_mark_eV": -0.3}, "Ge 4s": {"electrons_per_atom": 1.3, "centre_eV": -8.83, "lower_mark_eV": -10.8, "upper_mark_eV": -5.8}, "Ge 4p": {"electrons_per_atom": 2.9, "centre_eV": -2.83, "lower_mark_eV": -5.9, "upper_mark_eV": -1.2}}, "states_at_the_fermi_level_per_eV_per_atom": 0.41, "mean_states_per_eV_per_atom_in_ranges_from_the_fermi_level": {"−1.5 to 0 eV": 0.45, "−0.3 to 0 eV": 0.41, "0 to 0.3 eV": 0.44, "0 to 1.5 eV": 0.45}, "shares_at_the_fermi_level_percent": {"Y 4d": 73, "Ge 4p": 20, "Ge 4s": 2, "the rest": 5}, "states_at_the_fermi_level_per_eV_per_atom_of_its_element": {"Y 4d": 0.61, "Ge 4s": 0.013, "Ge 4p": 0.17}}, "ground_state": {"method": "r²SCAN", "program": "our DFT code", "energy_above_hull_meV_per_atom": 0, "magnetic_order": "none"}, "notes_on_the_results": {"notes": ["Within 1.5 eV of the Fermi level the density of states, per eV and atom and averaged over about 0.1 eV, is highest (0.81) at −0.65 eV. It stays above half of that from −0.93 to +0.97 eV. Within 1.5 eV of the Fermi level it is lowest (0.24) at −1.25 eV."]}, "run_times": {"this_property": ["Our DFT code, r²SCAN single point with density of states (8 atoms, 270 k-points, 1,836-point k-mesh for the density of states): 19 s on 16 vCPUs (AMD EPYC)."]}}